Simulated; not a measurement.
{"formula": "LaIr2Si", "space_group": "Cmcm", "property": "plasma frequency and Fermi velocity", "method": {"name": "r²SCAN", "program": "The DFT code and BoltzTraP2 26.3.1", "known_error": "In our tests on 28 metals, its plasma frequencies missed the measured ones by 13% in the median and were mostly too high, most of all in the magnets Fe and FeSn, at 1.7 and 2.6 times the measured."}, "notes": ["BoltzTraP2 interpolated the bands from 1640 irreducible k-points. The sums over the Fermi surface are at 300 K, without spin–orbit coupling. The plasma frequency is Drude's, unscreened. All electrons are taken to have one mean free path λ, which isn't calculated. Correlations that make electrons heavier are left out."], "structure": {"cell": {"a": 4.16, "b": 17.747, "c": 4.115}, "sites": [["La", "4c", 0, 0.0991, 0.25], ["Ir", "4c", 0, 0.4553, 0.25], ["Ir", "4c", 0, 0.7508, 0.25], ["Si", "4c", 0, 0.3207, 0.25]], "relaxed_in": "r²SCAN", "starting_structure": "a calculated one from the Open Quantum Materials Database"}, "values": {"plasma_frequency_eV": 2.86, "rms_fermi_velocity_1e5_m_per_s": 3.89, "resistivity_times_mean_free_path_1e-16_ohm_m2": 24.7, "lowest_plasma_frequency_eV": 2.28, "highest_plasma_frequency_eV": 3.64, "resistivity_times_mean_free_path_along_best_axis_1e-16_ohm_m2": 16.5, "resistivity_times_mean_free_path_along_worst_axis_1e-16_ohm_m2": 38.6}, "ground_state": {"method": "r²SCAN", "program": "dft", "energy_above_hull_meV_per_atom": 0, "magnetic_order": "none"}, "notes_on_the_results": {"notes": ["The plasma frequency is 3.64 eV along c, 2.48 along b and 2.28 along a, with a root mean square of 2.86. On their own k-mesh, these sums have 0.40 states per eV and atom at the Fermi level.", "The resistivity times λ is 16.5 × 10⁻¹⁶ Ω m² along c, 28.8 along b and 38.6 along a, with a harmonic mean of 24.7."]}, "run_times": {"this_property": ["r²SCAN single point with band energies (8 atoms, 320 k-points, bands at 102 k-points): 20 s on 4 vCPUs (AMD EPYC).", "r²SCAN single point with band energies, 7 runs (8 atoms, 320 k-points): from 10 s (bands at 238 k-points) to 20 s (bands at 820 k-points) on 16 vCPUs (AMD EPYC), summing to 2.0 min.", "BoltzTraP2, band interpolation and Boltzmann transport, 4 runs (8 atoms, 6 bands): from 2 s (102 irreducible k-points) to 14 s (1,640 irreducible k-points) on 4 vCPUs (Intel Xeon), summing to 22 s.", "Together these used 35 vCPU-minutes."]}}